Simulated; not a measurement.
{"formula": "Ta4Rh5In", "space_group": "P4/mmm", "property": "electric field gradients and quadrupole couplings", "method": {"name": "r²SCAN", "program": "dft", "known_error": "In our tests on 74 crystals, 83 quadrupole couplings of various elements lay typically 10% from the measured ones, and within 25% four times in five, though small ones can be far off."}, "notes": ["The gradients are for atoms at rest. Vzz is the tensor's principal value of largest size. A coupling is the size of eQVzz/h, for the isotope's tabulated quadrupole moment Q (Stone, IAEA, INDC(NDS)-0833, 2021). A site's number counts its element's sites in the structure's order.", "Spin–orbit coupling is left out, which can move the gradients at and beside Ta and In. In our tests it moved some heavy elements' by next to nothing, and Bi's in Bi₂Se₃ by over half."], "structure": {"cell": {"a": 2.893, "c": 18.871}, "sites": [["Ta", "2g", 0, 0, 0.1001], ["Ta", "2g", 0, 0, 0.3005], ["Rh", "1c", 0.5, 0.5, 0], ["Rh", "2h", 0.5, 0.5, 0.2003], ["Rh", "2h", 0.5, 0.5, 0.3969], ["In", "1b", 0, 0, 0.5]], "relaxed_in": "r²SCAN", "starting_structure": "a calculated one from the Alexandria database"}, "values": {"sites": {"Ta1": {"Vzz_1e21_V_per_m2": 0.8, "asymmetry": 0.0, "isotope": "181Ta", "quadrupole_coupling_size_MHz": 61.2, "highest_NQR_line_MHz": 13.1}, "Ta2": {"Vzz_1e21_V_per_m2": 0.61, "asymmetry": 0.0, "isotope": "181Ta", "quadrupole_coupling_size_MHz": 46.9, "highest_NQR_line_MHz": 10.0}, "Rh1": {"Vzz_1e21_V_per_m2": null}, "Rh2": {"Vzz_1e21_V_per_m2": null}, "Rh3": {"Vzz_1e21_V_per_m2": 3.88, "asymmetry": 0.0}, "In": {"Vzz_1e21_V_per_m2": -3.1, "asymmetry": 0.0, "Vzz_axis": "along c", "isotope": "115In", "quadrupole_coupling_size_MHz": 57.9, "highest_NQR_line_MHz": 9.66}}}, "ground_state": {"method": "r²SCAN", "program": "dft", "energy_above_hull_meV_per_atom": 30, "magnetic_order": "none"}, "notes_on_the_results": {"notes": ["In 10²¹ V/m², Vzz comes out as +0.45 (asymmetry 0.00) at Rh1 and +0.27 (asymmetry 0.00) at Rh2. That isn't given as a value, since it changes much with the k-points.", "By Löwdin's projections, In's p orbital along the axis of Vzz holds 0.84 electrons, and the two across it 0.72 each on average. These counts move charge from anions to cations, so they compare only between sites with like neighbours, and to about 0.03 electron. In our tests an imbalance of under 0.2 electron followed the gradient poorly.", "At Ta1, Ta2 and Rh3, a coarser mesh of k-points may change the gradient by up to a quarter, or by 0.04 × 10²¹ V/m² where it is small."]}, "run_times": {"this_property": ["r²SCAN single point with electric field gradients, 2 runs (10 atoms): 17 s (1,296 k-points) and 19 s (2,352 k-points) on 16 vCPUs (AMD EPYC).", "r²SCAN single point (10 atoms, 576 k-points): 32 s on 4 vCPUs (AMD EPYC).", "Together these used 12 vCPU-minutes."]}}